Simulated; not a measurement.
{"formula": "Cs2TlMoBr6", "space_group": "Fm-3m", "property": "relaxed structure and formation energy", "method": {"name": "r²SCAN+U+rVV10 (U = 2.7 eV on Mo)", "program": "our DFT code", "known_error": "On oxides and halides with a U in our tests, it missed measured formation enthalpies by 0.03 eV per atom and volumes by 2% on average. Its competing phases and elements may have used any of our builds. Put on one zero, their energies agreed within 0.13 meV per atom in nine of ten, but about one magnetic run in fifty ended in another state."}, "notes": ["A learned potential took the relaxation's first steps, and DFT finished it. No distortion of lower symmetry was looked for, except any that an order of spins or orbitals brings, so the crystal may be unstable against one.", "The values with spin–orbit coupling rest on a further run, with no atom moved and the spins started along c. All the others leave it out. In our tests on six compounds, our DFT code and VASP differed by 0.01 eV per atom on average in the coupling's effect on the formation energy.", "The hull is built from a list of measured and predicted phases of these elements, in the same method. Most of those were relaxed by a learned potential and then loosely by DFT, which in a few left the potential's cell as it was.", "The energies of the metals with a U, and of O₂, F₂ and Cl₂, each have a shift that is fitted to measured formation enthalpies.", "The formation energy is relative to bcc Cs, hcp Tl, Mo's fitted energy and solid Br₂.", "Our list of phases has no other structure of this formula, so none was compared.", "Its gap is called direct or indirect in the zone of the magnetic cell, which is twice as large as the crystal's primitive cell and folds its bands.", "r²SCAN+U+rVV10 can choose the wrong magnetic order, or give one to a crystal that really has none."], "caution": "Some of these results are doubtful; see the notes after them.", "structure": {"cell": {"a": 11.384}, "sites": [["Cs", "8c", 0.25, 0.25, 0.25], ["Tl", "4a", 0, 0, 0], ["Mo", "4b", 0.5, 0.5, 0.5], ["Br", "24e", 0.2705, 0, 0]], "relaxed_in": "r²SCAN+U+rVV10 (U = 2.7 eV on Mo)", "before_relaxation": {"source": "a calculated one from the Open Quantum Materials Database", "space_group": "Fm-3m", "cell": {"a": 11.498}, "sites": [["Cs", "8c", 0.25, 0.25, 0.25], ["Tl", "4a", 0, 0, 0], ["Mo", "4b", 0.5, 0.5, 0.5], ["Br", "24e", 0.2731, 0, 0]]}}, "values": {"formation_energy_eV_per_atom": -1.396, "energy_above_hull_meV_per_atom": 27, "band_gap_eV": 3.02, "gap_is_direct": true, "least_direct_gap_eV": 3.02, "density_g_per_cm3": 4.71, "volume_Å3_per_atom": 36.88, "magnetic_order": "antiferromagnetic", "kind_of_order_is_decided_in_this_method": true, "net_moment_μB_per_formula_unit": 0.0, "formation_energy_with_spin_orbit_eV_per_atom": -1.377, "band_gap_with_spin_orbit_eV": 2.77, "dimensions_of_bonding": 3, "is_polar": false, "nearest_neighbours_Å": {"Mo–Br": 2.61, "Tl–Br": 3.08, "Cs–Br": 4.03}, "neighbours": {"Cs": "12 Br at 4.03 Å [CsBr₁₂ cuboctahedron]", "Tl": "6 Br at 3.08 Å [TlBr₆ octahedron]", "Mo": "6 Br at 2.61 Å [MoBr₆ octahedron]", "Br": "1 Mo at 2.61 Å, 1 Tl at 3.08 Å (Mo–Br–Tl 180°) and 4 Cs at 4.03 Å"}, "lowest_mixture_of_other_formulas": [{"formula": "Cs3Mo2Br9", "space_group": "P6_3/mmc", "share_of_atoms": 0.7, "formation_energy_eV_per_atom": -1.465, "structure_is_from": "the Materials Project"}, {"formula": "TlBr", "space_group": "Pm-3m", "share_of_atoms": 0.2, "formation_energy_eV_per_atom": -0.954, "structure_is_from": "the Materials Project"}, {"formula": "CsBr", "space_group": "Pm-3m", "share_of_atoms": 0.1, "formation_energy_eV_per_atom": -2.06, "structure_is_from": "the Materials Project"}], "energy_above_that_mixture_meV_per_atom": 27}, "notes_on_the_results": {"notes": ["Through its 6 Br, Tl shares corners with 6 Mo. Through its 6 Br, Mo shares corners with 6 Tl. That count leaves out Cs.", "Occupations of the d shells' natural orbitals, out of 1 for each spin, with U = 2.7 eV on Mo: Mo, majority 0.99 × 3, 0.40 × 2 and minority 0.30 × 2, 0.09 × 3.", "The gap in r²SCAN+U+rVV10 may be too narrow, but a U on Mo or W can also open a gap in a crystal that is really a metal."]}, "run_times": {"relaxation_and_ground_state": ["The learned potential PET-MAD, first guess at the structure, which DFT may not use (10 atoms): 10 s on 4 vCPUs (AMD EPYC).", "Our DFT code, r²SCAN+U+rVV10 single point, 5 runs (spin-polarised): from 6 s (10 atoms, 32 k-points, light settings) to 23 s (20 atoms, 16 k-points, light settings) on 4 vCPUs, summing to 57 s.", "Our DFT code, r²SCAN+U+rVV10 relaxation (10 atoms, 3×3×3 k-mesh, spin-polarised, 5 steps): 11 s on 4 vCPUs (AMD EPYC).", "Our DFT code, r²SCAN+U+rVV10 relaxation, 3 runs (spin-polarised, 2 steps): from 7 s (10 atoms, 128 k-points) to 22 s (20 atoms, 64 k-points) on 16 vCPUs, summing to 37 s.", "Our DFT code, r²SCAN+U+rVV10 single point (10 atoms, 16 k-points, light settings): 14 s on 4 vCPUs (Intel Xeon).", "Our DFT code, r²SCAN+U+rVV10 relaxation (20 atoms, 64 k-points, spin-polarised, 2 steps): 90 s on 32 vCPUs (Intel Xeon).", "Our DFT code, r²SCAN+U+rVV10 single point with band energies, 3 runs (20 atoms, spin-polarised): from 11 s (64 k-points, bands at 8 k-points) to 28 s (64 k-points, bands at 26 k-points) on 16 vCPUs, summing to 53 s.", "Our DFT code, r²SCAN+U+rVV10+SOC single point with band energies, 2 runs (20 atoms, 16 k-points): 39 s (bands at 7 k-points) and 1.7 min (with a search for the band edges over many further k-points) on 16 vCPUs (Intel Xeon).", "Together these used 1.9 vCPU-hours."]}}